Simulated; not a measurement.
{"formula": "Nb3SBrCl6", "space_group": "P3m1", "property": "relaxed structure and formation energy", "method": {"name": "r²SCAN+rVV10", "program": "dft", "known_error": "On layered crystals in our tests, it missed measured formation enthalpies by 0.08 eV per atom and volumes by 1.9% on average. Its competing phases and elements may have used any of our builds. Put on one zero, their energies agreed within 0.13 meV per atom in nine of ten, but about one magnetic run in fifty ended in another state."}, "notes": ["A learned potential took the relaxation's first steps, and DFT finished it. No distortion of lower symmetry was looked for, except any that an order of spins or orbitals brings, so the crystal may be unstable against one.", "The hull is built from a list of measured and predicted phases of these elements, in the same method. Most of those were relaxed by a learned potential and then loosely by DFT, which in a few left the potential's cell as it was.", "In our tests the cohesive energies of 22 transition metals missed by 0.4 eV per atom on average, and a compound carries its elements' errors in proportion.", "A label such as Cl1 counts that element's sites, in the structure's order.", "The formation energy is relative to bcc Nb, orthorhombic S₈, solid Br₂ and Cl₂ molecules.", "Our list of phases has no other structure of this formula, so none was compared."], "caution": "Some of these results are doubtful; see the notes after them.", "values": {"formation_energy_eV_per_atom": -1.595, "energy_above_hull_meV_per_atom": 0, "cohesive_energy_eV_per_atom": 4.57, "band_gap_eV": 1.02, "gap_is_direct": true, "least_direct_gap_eV": 1.02, "density_g_per_cm3": 4.04, "volume_Å3_per_atom": 22.56, "magnetic_order": "none", "dimensions_of_bonding": 2, "is_polar": true, "nearest_neighbours_Å": {"Nb–S": 2.39, "Nb–Cl": 2.41, "Nb–Br": 2.78}, "neighbours": {"Nb": "1 S at 2.39 Å, 4 Cl (2 at 2.41 and 2 at 2.55 Å), 1 Br at 2.78 Å and 2 Nb at 2.83 Å [NbSCl₄Br octahedron, angles 81 to 107°]", "S": "3 Nb at 2.39 Å", "Br": "3 Nb at 2.78 Å", "Cl1": "2 Nb at 2.55 Å (105° apart)", "Cl2": "2 Nb at 2.41 Å (72° apart)"}, "lowest_mixture_of_other_formulas": [{"formula": "Nb3SCl7", "space_group": "P3m1", "share_of_atoms": 0.857, "formation_energy_eV_per_atom": -1.661, "structure_is_by_analogy": true}, {"formula": "Nb3SBr7", "space_group": "P3m1", "share_of_atoms": 0.143, "formation_energy_eV_per_atom": -1.196, "structure_is_from": "the Materials Project"}], "energy_above_that_mixture_meV_per_atom": 0}, "structure": {"cell": {"a": 6.861, "c": 6.086}, "sites": [["Nb", "3d", 0.1375, 0.8625, 0], ["S", "1a", 0, 0, 0.287], ["Br", "1b", "1/3", "2/3", 0.7493], ["Cl", "3d", 0.5002, 0.4998, 0.2174], ["Cl", "3d", 0.8326, 0.1674, 0.7439]], "relaxed_in": "r²SCAN+rVV10", "before_relaxation": {"source": "a calculated one from the Open Quantum Materials Database", "space_group": "P3m1", "cell": {"a": 6.924, "c": 6.39}, "sites": [["Nb", "3d", 0.1377, 0.8623, 0], ["S", "1a", 0, 0, 0.2746], ["Br", "1b", "1/3", "2/3", 0.7616], ["Cl", "3d", 0.5, 0.5, 0.2068], ["Cl", "3d", 0.8337, 0.1663, 0.7541]]}}, "notes_on_the_results": {"notes": ["Through its 1 S, 1 Br and 4 Cl, Nb shares edges with 4 Nb.", "The strongest bonds, judged by their lengths, form layers, and the shortest contact between those is S–Cl at 3.42 Å.", "No lower state came from starting with parallel or opposed spins.", "The band gap is direct, at M.", "At its size, the gap in r²SCAN+rVV10 is typically 20 to 40% too narrow, by our tests, and can be under half the real one."]}, "run_times": {"relaxation_and_ground_state": ["The learned potential PET-MAD, first guess at the structure, which DFT may not use (11 atoms): 10 s on 4 vCPUs (Intel Xeon).", "r²SCAN+rVV10 single point, 3 runs (11 atoms): from 6 s (36 k-points, light settings) to 13 s (36 k-points, spin-polarised, light settings) on 4 vCPUs (Intel Xeon), summing to 31 s.", "r²SCAN+rVV10 relaxation, 3 runs (11 atoms): from 8 s (5×5×5 k-mesh, 2 steps) to 14 s (5×5×5 k-mesh, 8 steps) on 16 vCPUs, summing to 31 s.", "r²SCAN+rVV10 single point with band energies, 2 runs (11 atoms, 48 k-points): 8 s (bands at 55 k-points) and 11 s (bands at 54 k-points) on 16 vCPUs (Intel Xeon).", "r²SCAN+rVV10 single point with band energies (11 atoms, 48 k-points, bands at 19 k-points): 13 s on 4 vCPUs (Intel Xeon).", "Together these used 17 vCPU-minutes."]}}